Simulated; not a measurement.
{"material": "amorphous SiO₂/largely crystalline HfO₂ with an oxide layer of 75% Sc and 25% P", "family": "dipole layers between amorphous silica and largely crystalline hafnia", "design": {"dopant": "P", "codopant": "Sc", "share": 75}, "added_cations_1e14_per_cm2": {"P": 1.81, "Sc": 5.44}, "method": "Learned potentials made this structure. NEP89 quenched the two films, and PET-MAD relaxed them, and then, with every mass set to 25 u, melted the middle of the stack at 5000 K, held it at 3200 K for 4.5 ps, cooled it to 1400 K in 9 ps and then to 100 K, and relaxed it. r²SCAN at 500 eV (PAW, Γ point, dipole correction) then relaxed it for up to 12 steps, towards 0.12 eV/Å. Atoms tagged 0 stayed where the potentials put them, and those tagged 2 moved as one body. The undoped stacks' and crystalline oxides' values were calculated beforehand in the DFT code, with the same PAW files. A threshold shift is the vacuum step of a blank, which is the same stack with a layer of HfO₂, less this stack's. In trials with P alone, no chain of bonds joined the silica to the hafnia in 3 of 16 cells. The shift of such a cell is that of two separate faces with the oxide between them, and not of a bonded gate stack.", "check_against_measurements": "This method missed its check: for six elements, differences between mean shifts were 0.32 V off, where 0.25 was allowed and predicting no change gives 0.44. That supports a large change's direction, and not its size. The other quantities are unchecked. No measured shift was compared for P. Measured with Sc alone, in other stacks: −0.05 V for a whole film of its oxide, with fixed charge taken out (Adachi et al., ECS Transactions 11(4), 157, 2007).", "limits": "There is no silicon channel, gate metal or fixed charge, and the layer was put at the interface by hand. The potentials have no explicit long-range electrostatics. PET-MAD's energies favour large dipoles more than r²SCAN's do, so it probably exaggerates differences between layers. The slab's free faces can set its gap. The melt's height is fixed by an assumed volume for each oxide, which the added thickness mostly repeats.", "note": "This is one small glass. Its step scatters from glass to glass by 0.6 to 1.2 V, depending on the layer, so only the mean of many is a prediction. A state's shares are as the DFT code divides it among the atoms, and another division would give other shares.", "zero_of_the_shifts": "The blank only adds HfO₂ to HfO₂, which should shift nothing, yet its vacuum step lies 0.26 ± 0.05 V from that of the stack with no layer, for an unknown cause. So the zero of these shifts is unsure by about that much, and those from the blank were mostly more negative than the measured ones. This layer's mean shift is negative from the blank and positive from the stack with no layer, so the calculation doesn't show which way it moves a threshold.", "threshold_shift_of_all_cells_V": {"mean": -0.219, "standard_error": 0.077, "cells": 128, "mean_from_the_stack_with_no_layer": 0.046}, "r2SCAN": {"vacuum_step_hafnia_less_silica_eV": -1.542, "slab_gap_eV": 4.216, "highest_filled_state_shares": {"Si": 0.02, "O": 0.94, "Hf": 0.0, "P": 0.0, "Sc": 0.04}, "lowest_empty_state_shares": {"Si": 0.0, "O": 0.39, "Hf": 0.58, "P": 0.0, "Sc": 0.02}, "threshold_shift_V": -0.6, "largest_force_left_eV_per_angstrom": 0.099, "dopants": {"P": {"effective_coordination_number": 3.93, "oxygen_bond_angstrom": 1.543, "share_of_its_oxygens_on_Si": 0.25, "share_of_its_oxygens_on_Hf": 0.5}, "Sc": {"effective_coordination_number": 4.77, "oxygen_bond_angstrom": 2.086, "share_of_its_oxygens_on_Si": 0.29, "share_of_its_oxygens_on_Hf": 0.68}}, "Si_O_Si_bridges": 43, "oxygens_on_one_Si": 10, "O_O_bonds": 0}, "structure_from_the_learned_potentials": {"cell_angstrom": [10.5, 10.5, 29.0], "elements": "Si Si O O O Si O Si Si O O Si O O Si O O O O O O Si O O Si Si Si Si O O O Si O O O O Si O Si O O O O O Si O O O Si O O Si O Si O O Si O O O Si O Si O O O O O Si O Si O Hf O Hf O O O O O O O O O Hf Hf Hf Hf O O O O O O O Hf Hf Hf O O O O O Hf Hf O O O O Hf O Hf O O O Hf O Hf Hf O Hf O O Hf O O O O Hf Hf Hf O Hf O O O O O Hf O Hf O O O O O O O P O O P Sc O O Sc O O O O O Sc Sc Sc O Sc", "tags": "1101001110111000010010110100001001100010000000110111110001011111001110111111111111212121212221121122212222212222121221221212122121211121211112221111111111111111111111", "positions_angstrom": [[9.138, 6.186, 11.381], [5.706, 7.535, 9.434], [6.332, 1.3, 5.124], [4.3, 4.464, 12.016], [5.314, 8.679, 8.332], [4.929, 1.329, 5.978], [4.174, 1.876, 11.658], [8.011, 3.542, 10.478], [1.241, 10.004, 13.252], [9.841, 3.925, 6.852], [6.504, 2.999, 10.863], [8.632, 10.205, 13.096], [1.013, 3.71, 11.452], [1.359, 10.039, 5.371], [8.41, 9.022, 7.319], [3.289, 8.158, 5.552], [5.456, 6.79, 6.348], [8.122, 4.938, 11.34], [3.045, 9.826, 7.564], [9.927, 9.384, 6.89], [4.492, 6.603, 9.947], [8.284, 3.799, 7.313], [1.617, 1.404, 10.568], [8.218, 8.784, 13.769], [10.483, 0.13, 6.016], [0.775, 6.834, 13.273], [7.74, 1.018, 5.899], [6.879, 6.454, 7.042], [4.402, 2.863, 6.058], [0.426, 1.409, 6.886], [10.243, 10.488, 12.816], [3.821, 6.833, 6.331], [3.861, 0.31, 5.288], [4.658, 4.609, 14.975], [9.266, 3.262, 16.447], [8.003, 7.577, 6.714], [0.567, 2.962, 7.278], [3.082, 6.84, 7.809], [0.453, 2.542, 10.44], [7.867, 2.301, 6.885], [8.279, 9.181, 8.911], [9.19, 0.723, 5.145], [6.716, 6.516, 8.662], [3.444, 5.372, 5.704], [4.472, 10.071, 8.337], [1.948, 3.514, 6.703], [4.037, 0.011, 17.662], [3.931, 0.041, 9.843], [2.856, 9.693, 5.934], [10.339, 5.81, 10.357], [9.311, 2.528, 10.762], [3.49, 5.804, 8.962], [6.348, 8.398, 10.615], [8.289, 4.53, 16.254], [8.104, 3.951, 8.905], [0.556, 2.949, 8.896], [3.469, 4.04, 6.654], [1.087, 8.383, 13.317], [7.447, 10.14, 6.681], [9.714, 8.144, 16.104], [5.208, 3.142, 11.888], [2.506, 10.293, 12.221], [1.214, 5.209, 10.904], [1.787, 6.14, 12.123], [3.98, 4.497, 8.159], [5.157, 0.792, 7.512], [2.228, 5.268, 9.72], [8.075, 10.16, 11.513], [3.079, 0.785, 11.057], [7.414, 4.981, 6.617], [7.887, 8.934, 10.492], [8.716, 7.64, 10.934], [7.875, 6.576, 19.763], [0.677, 7.83, 18.307], [7.74, 0.921, 19.678], [0.876, 2.561, 18.129], [5.962, 10.425, 19.695], [8.949, 5.797, 15.614], [7.99, 7.905, 18.267], [2.597, 10.388, 19.898], [4.487, 4.877, 18.268], [9.673, 2.45, 20.182], [2.543, 9.443, 23.867], [6.052, 7.715, 20.135], [2.541, 2.759, 22.341], [2.46, 4.164, 18.076], [6.04, 8.008, 22.347], [9.49, 9.388, 17.643], [4.291, 6.604, 21.861], [4.651, 2.297, 18.128], [9.542, 9.439, 23.872], [7.79, 9.126, 22.054], [2.54, 1.383, 23.814], [9.55, 7.666, 20.329], [3.919, 7.053, 14.183], [4.293, 0.094, 23.439], [2.474, 8.883, 18.392], [9.597, 3.633, 18.542], [2.541, 6.633, 23.817], [0.791, 9.126, 22.051], [0.794, 6.606, 21.86], [2.467, 8.135, 16.452], [0.791, 3.876, 22.049], [6.041, 2.76, 22.342], [7.792, 0.092, 23.44], [2.539, 4.191, 23.868], [7.789, 6.606, 21.861], [2.454, 5.262, 19.73], [4.29, 1.355, 21.857], [7.792, 5.343, 23.44], [0.794, 1.354, 21.856], [9.541, 2.759, 22.341], [9.428, 5.174, 19.88], [6.042, 4.188, 23.87], [6.744, 5.689, 14.034], [4.291, 5.343, 23.442], [7.792, 1.355, 21.857], [4.077, 6.975, 16.106], [0.792, 5.342, 23.439], [9.542, 6.63, 23.814], [0.893, 1.136, 19.686], [4.292, 3.877, 22.053], [2.534, 7.718, 20.162], [9.541, 8.009, 22.345], [9.61, 0.517, 16.374], [4.294, 9.129, 22.05], [9.541, 1.379, 23.81], [9.542, 10.492, 19.53], [2.542, 8.009, 22.344], [4.258, 1.059, 19.829], [0.792, 0.094, 23.437], [6.226, 5.234, 20.024], [4.355, 6.381, 19.763], [7.744, 2.433, 18.36], [6.041, 9.437, 23.875], [4.276, 7.752, 18.247], [9.542, 4.189, 23.868], [2.605, 2.445, 20.112], [6.139, 3.783, 18.711], [5.973, 2.485, 20.258], [0.652, 6.425, 19.773], [6.042, 1.377, 23.809], [7.792, 3.877, 22.051], [6.038, 6.628, 23.816], [3.005, 1.992, 16.388], [8.028, 0.864, 14.071], [6.038, 3.227, 13.378], [6.955, 3.76, 15.592], [4.31, 1.35, 16.873], [7.564, 10.344, 17.644], [1.281, 6.035, 14.558], [6.068, 4.402, 14.406], [0.734, 6.738, 16.397], [0.532, 5.139, 17.969], [7.769, 4.908, 17.819], [6.201, 8.821, 18.144], [5.517, 1.277, 15.993], [1.574, 0.182, 14.665], [9.778, 6.369, 12.867], [1.068, 10.37, 17.883], [2.67, 5.511, 16.659], [1.012, 1.078, 16.25], [3.323, 5.413, 13.504], [7.832, 7.459, 15.116], [6.034, 7.75, 16.258], [7.82, 1.307, 15.954]]}, "structure_after_r2SCAN": {"cell_angstrom": [10.5, 10.5, 29.0], "elements": "Si Si O O O Si O Si Si O O Si O O Si O O O O O O Si O O Si Si Si Si O O O Si O O O O Si O Si O O O O O Si O O O Si O O Si O Si O O Si O O O Si O Si O O O O O Si O Si O Hf O Hf O O O O O O O O O Hf Hf Hf Hf O O O O O O O Hf Hf Hf O O O O O Hf Hf O O O O Hf O Hf O O O Hf O Hf Hf O Hf O O Hf O O O O Hf Hf Hf O Hf O O O O O Hf O Hf O O O O O O O P O O P Sc O O Sc O O O O O Sc Sc Sc O Sc", "tags": "1101001110111000010010110100001001100010000000110111110001011111001110111111111111212121212221121122212222212222121221221212122121211121211112221111111111111111111111", "positions_angstrom": [[9.218, 6.06, 11.406], [5.704, 7.536, 9.432], [6.332, 1.3, 5.124], [4.566, 4.285, 11.919], [5.314, 8.679, 8.332], [4.929, 1.329, 5.978], [4.285, 1.714, 11.715], [8.115, 3.417, 10.444], [1.491, 9.742, 13.187], [9.841, 3.925, 6.852], [6.644, 2.783, 10.793], [8.899, 9.892, 13.116], [1.049, 3.657, 11.431], [1.359, 10.039, 5.371], [8.41, 9.022, 7.319], [3.289, 8.158, 5.552], [5.456, 6.79, 6.348], [8.265, 4.762, 11.373], [3.045, 9.826, 7.564], [9.927, 9.384, 6.89], [4.482, 6.606, 9.954], [8.284, 3.799, 7.313], [1.718, 1.37, 10.586], [8.548, 8.468, 13.818], [10.483, 0.13, 6.016], [1.006, 6.615, 13.261], [7.74, 1.018, 5.899], [6.879, 6.454, 7.042], [4.402, 2.863, 6.058], [0.426, 1.409, 6.886], [10.488, 10.154, 12.749], [3.821, 6.833, 6.331], [3.861, 0.31, 5.288], [5.076, 4.425, 14.885], [9.63, 2.593, 16.332], [8.003, 7.577, 6.714], [0.567, 2.962, 7.278], [3.082, 6.84, 7.809], [0.525, 2.47, 10.422], [7.867, 2.301, 6.885], [8.279, 9.181, 8.911], [9.19, 0.723, 5.145], [6.716, 6.516, 8.662], [3.444, 5.372, 5.704], [4.472, 10.071, 8.337], [1.948, 3.514, 6.703], [4.468, -0.678, 17.535], [4.004, 0.028, 9.821], [2.856, 9.693, 5.934], [10.407, 5.778, 10.35], [9.39, 2.386, 10.718], [3.502, 5.803, 8.951], [6.363, 8.385, 10.615], [8.715, 3.922, 16.208], [8.104, 3.951, 8.905], [0.556, 2.949, 8.896], [3.469, 4.04, 6.654], [1.395, 8.134, 13.408], [7.447, 10.14, 6.681], [10.264, 7.502, 15.984], [5.394, 2.919, 11.847], [2.64, 10.049, 12.06], [1.274, 5.135, 10.85], [1.964, 6.05, 12.011], [3.98, 4.497, 8.159], [5.157, 0.792, 7.512], [2.236, 5.184, 9.634], [8.234, 9.958, 11.584], [3.164, 0.696, 11.045], [7.414, 4.981, 6.617], [7.931, 8.823, 10.493], [8.658, 7.457, 10.933], [8.435, 5.714, 19.671], [1.196, 7.035, 18.257], [8.253, 0.099, 19.592], [1.4, 1.791, 18.037], [6.482, 9.558, 19.614], [9.416, 5.18, 15.604], [8.58, 7.094, 18.213], [3.147, 9.512, 19.847], [5.056, 4.102, 18.086], [10.228, 1.614, 20.081], [3.122, 8.516, 23.788], [6.624, 6.842, 20.034], [3.119, 1.832, 22.263], [3.014, 3.426, 17.803], [6.619, 7.081, 22.268], [10.028, 8.624, 17.601], [4.87, 5.677, 21.782], [5.215, 1.507, 18.161], [10.121, 8.512, 23.793], [8.369, 8.199, 21.976], [3.119, 0.456, 23.735], [10.114, 6.772, 20.253], [4.318, 6.772, 14.123], [4.872, -0.834, 23.36], [2.992, 8.072, 18.325], [10.134, 2.831, 18.444], [3.12, 5.706, 23.738], [1.37, 8.199, 21.972], [1.373, 5.678, 21.781], [2.958, 7.425, 16.407], [1.37, 2.949, 21.97], [6.62, 1.833, 22.263], [8.371, -0.835, 23.361], [3.117, 3.264, 23.789], [8.368, 5.679, 21.782], [3.025, 4.4, 19.545], [4.869, 0.428, 21.779], [8.37, 4.416, 23.361], [1.372, 0.427, 21.777], [10.12, 1.832, 22.262], [10.002, 4.305, 19.809], [6.621, 3.26, 23.792], [7.237, 5.289, 13.904], [4.869, 4.416, 23.363], [8.371, 0.428, 21.778], [4.648, 6.34, 15.986], [1.371, 4.415, 23.36], [10.12, 5.703, 23.735], [1.44, 0.313, 19.63], [4.87, 2.95, 21.974], [3.099, 6.828, 20.078], [10.12, 7.082, 22.267], [10.117, -0.157, 16.41], [4.873, 8.202, 21.971], [10.12, 0.452, 23.731], [10.07, 9.665, 19.494], [3.121, 7.082, 22.265], [4.788, 0.187, 19.765], [1.371, -0.834, 23.359], [6.723, 4.374, 19.994], [4.889, 5.543, 19.648], [8.282, 1.631, 18.247], [6.619, 8.51, 23.797], [4.826, 6.977, 18.153], [10.121, 3.262, 23.79], [3.141, 1.538, 20.085], [6.674, 2.976, 18.66], [6.595, 1.604, 20.186], [1.22, 5.563, 19.68], [6.621, 0.45, 23.73], [8.371, 2.95, 21.973], [6.617, 5.701, 23.738], [3.548, 1.467, 16.444], [8.405, 0.546, 14.133], [6.265, 2.924, 13.311], [7.28, 3.395, 15.53], [4.821, 0.685, 16.856], [8.097, 9.548, 17.63], [1.62, 5.647, 14.385], [6.469, 4.076, 14.331], [1.243, 6.045, 16.342], [1.053, 4.352, 17.843], [8.28, 4.18, 17.824], [6.782, 7.984, 18.105], [6.018, 0.65, 15.966], [1.95, -0.023, 14.526], [9.954, 6.248, 12.883], [1.592, 9.592, 17.841], [3.129, 4.848, 16.478], [1.485, 0.444, 16.305], [3.58, 5.262, 13.327], [8.37, 6.895, 14.961], [6.604, 7.062, 16.173], [8.33, 0.656, 16.055]]}, "run_times": ["melt and quench of 2 cells with the learned potential PET-MAD, 64 runs (166 atoms): 2,189 to 5,757 s each on 4 vCPUs (AMD EPYC, Intel Xeon).", "r²SCAN relaxation, 128 runs (166 atoms): 149 to 872 s each on 16 vCPUs (AMD EPYC, Intel Xeon).", "HSE06 single point, 4 runs (166 atoms): 520 to 951 s each on 16 vCPUs (AMD EPYC, Intel Xeon)."]}